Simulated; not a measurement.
{"fragment": "Ni(cyclo[CCHCHCHCH])(NO)", "formula": "NiC5H4NO", "covered_by": "Si*, 16 in the cell, or 15.3 a nm²", "face": "δ-Ni₂Si(100)", "about": "Part of a network of reactions for the thermal atomic layer deposition of Ni2Si on itself. The slab was cut from the crystal at rev-vdW-DF2's lattice (a = 5.016, b = 3.715, c = 7.040 Å), and is 6.9 Å thick, with its lowest 44% of atoms held and Ni outermost. In rev-vdW-DF2 it had the lowest surface energy, by only 1 to 3%, of 57 endings of 9 low-index faces that aren't polar, each in its smallest cell, at chemical potentials midway between those of the film's equilibria with its two neighbouring solids. In rev-vdW-DF2's tests of this slab with Cl, CO and an adatom, a finer k-mesh than the energies' moved an energy of adsorption by up to 0.007 eV (0.5%), a wider cell (where the site was the same) by 0.009 eV (0.7%), and more held layers by 0.07 eV (5.0%), where the percentages are of those energies' mean size. The film is taken to be this form of the crystal, though it may grow in another, or be amorphous.", "method": "Plane-wave PAW DFT in our DFT code. rev-vdW-DF2 made the structures and vibrations, from starts that learned potentials proposed, and r²SCAN+rVV10, optB88-vdW and RPBE are single points on those structures. optB88-vdW is close kin to rev-vdW-DF2, so their agreement shows little. RPBE has no dispersion, so it binds large fragments too weakly, to the slab and to each other. A star marks what is adsorbed. Energies are electronic, with no zero-point energy unless they say so. PET-MAD ran with D3 dispersion. The slab is Ni48Si24, with its lowest 32 atoms held, in a cell of 1.05 nm² by 27.5 Å, with a dipole correction. Its k-mesh is 2×2 shifted for structures and 3×3 for energies, which are extrapolated from a Gaussian smearing of 0.2 eV. Each energy had a search for lower electronic states. rev-vdW-DF2's also tested for a magnet, and the other methods have spin only where it found one. In a bond or a structure the slab's atoms are marked (s) and the layer's (l), and z is from the slab's highest atom under the layer alone. Atoms count as bonded within 1.22 times the sum of their covalent radii plus 0.1 Å, and hollows of different stacking aren't told apart. Wavenumbers are with the slab held still, so by the reduced mass the stretch of a bond to one of its atoms is too low, by up to about half where that atom is much the lighter. The layer is held still too, so the stretch of a heavy atom's bond to one of its light atoms can be several times too low. The layer serves as the surface. Its atoms stay near their places in the lowest arrangement found in which all touch the slab, and none of the slab's moves by over about 1.8 Å. Each energy is taken against that layer alone. Whatever the equation names is added to the whole layer. Whether such a layer would form, or last at a process's temperature, isn't tested here.", "the_layer_alone_in_rev-vdW-DF2": {"copies_by_their_bonds": {"Si to 3 Ni and 2 Si": 5, "Si to 1 Ni": 4, "Si to 2 Ni": 3, "Si to 2 Ni and 1 Si": 2, "Si to 3 Ni and 3 Si": 1, "Si to 3 Ni": 1}, "contacts_of_bonding_length_between_copies": {"Si–Si": 23}}, "known_errors": ["Against 9 binding energies of H, O and small molecules on Ru, Rh and Ir, derived from measurements, the mean absolute error was 0.33 eV (29% of the mean size) in rev-vdW-DF2, 0.49 (43%) in r²SCAN+rVV10, 0.33 (29%) in optB88-vdW and 0.29 (25%) in RPBE. In rev-vdW-DF2, all of them were too strong. RPBE's error is mostly that of NH₃ and two alkanes, which it binds too weakly or not at all. In rev-vdW-DF2, 7 differences between them of over 0.2 eV (0.61 on average) were 25% off, and 100% had the right sign. So rev-vdW-DF2 missed our pass mark (0.2 eV and 25%, with differences under 50% off and 85% right in sign). Trends between faces are barely tested. No measured case had a halogen, a precursor or a large ligand, or was on Mo or a compound.", "In all 26 whole reactions that were checked against tabulated enthalpies (of metal halides, carbonyls and RuO₄), all four methods put the way from the gaseous precursor to the film too far uphill, by a mean 1.6 to 1.9 eV a molecule (47% to 57% of the mean size). Their spread doesn't show this error, and how it's shared among the steps is unknown.", "That check is of clean faces. Among spectators only two values were checked, water's binding among O on Ru and CO's barrier to burning among O on Rh (with 0.44 of a layer, against the measured 0.5), and the mean absolute error was 0.18 eV (20% of the mean size) in rev-vdW-DF2, 0.33 (37%) in r²SCAN+rVV10, 0.18 (21%) in optB88-vdW and 0.27 (30%) in RPBE. These are too few for a pass.", "A lower arrangement may exist. A fragment that is no step's reactant has seldom had such a start.", "Of 161 random states and tops on covered faces, a search twice as long from another seed found one lower by over 0.1 eV for 29 (18%), by 1.12 eV at most, and only a higher one for 25. It found one for 1 of the 2 that had none.", "In 14 random cases with no spin in the narrower cells, VASP's r²SCAN+rVV10 gave the saddles' heights over their two ends within 0.008 eV of this program's on average (1.0% of their mean size), and 0.04 eV at worst."], "search": "The learned potential PET-MAD relaxed 112 starts, and then 96 changes to the lowest. Another learned potential relaxed the lowest again, with more starts. DFT relaxed 3 of the proposed structures.", "reaction": "Ni(solid) + 5 CH4(g) + NH3(g) + H2O(g) → Ni(cyclo[CCHCHCHCH])(NO)* + 10.5 H2(g)", "its_energy_eV": {"covered": {"rev-vdW-DF2": 6.68, "r²SCAN+rVV10": 7.69, "optB88-vdW": 6.37, "RPBE": 8.82, "range": "2.45 eV, 33% of their mean size (1.32 eV without RPBE)", "signs": "agree"}, "clean": {"rev-vdW-DF2": 7.36, "r²SCAN+rVV10": 8.36, "optB88-vdW": 7.38, "RPBE": 9.29}}, "rise_from_the_clean_face_eV": {"rev-vdW-DF2": -0.68, "r²SCAN+rVV10": -0.67, "optB88-vdW": -1.01, "RPBE": -0.47, "range": "0.54 eV, 76% of their mean size (0.34 eV without RPBE)", "signs": "agree"}, "in_rev-vdW-DF2": {"bonded": "Ni to 2 Si; C to 1 Si; N to 2 Si; O to 1 Si", "bonded_on_the_clean_face": "Ni to 3 Ni and 1 Si; C to 1 Ni (×5); N to 1 Ni", "bonds_to_the_slab_Å": {"Ni1–Si(l)": [2.32, 2.4], "C2–Si(l)": [1.89], "N11–Si(l)": [1.81, 1.83], "O12–Si(l)": [1.73]}, "own_bonds_Å": {"Ni1–C2": 2.14, "Ni1–C3": 2.05, "C2–C3": 1.46, "Ni1–C5": 2.13, "C3–C5": 1.44, "Ni1–C7": 2.18, "C5–C7": 1.41, "Ni1–C9": 2.15, "C2–C9": 1.43, "C7–C9": 1.43, "Ni1–N11": 1.92, "N11–O12": 1.45}, "bader_charge_e": -2.8, "bader_charges_e": {"Ni1": 0.3, "C2": -0.76, "C3": -0.13, "C5": -0.09, "C7": -0.08, "C9": -0.1, "N11": -1.24, "O12": -0.96}, "work_function_eV": {"the_layer_alone": 4.84, "with_it": 4.41}, "structure_Å": "Ni1 0.00 0.00 3.11; C2 1.49 1.42 3.68; C3 1.75 0.07 4.18; H4 2.63 -0.53 3.97; C5 0.71 -0.31 5.10; H6 0.66 -1.25 5.64; C7 -0.22 0.75 5.15; H8 -1.15 0.78 5.71; C9 0.25 1.79 4.28; H10 -0.30 2.71 4.07; N11 -1.61 0.35 2.12; O12 -2.76 0.86 2.85; Si(l) 1.03 -1.18 1.40; Si(l) -1.41 -1.41 1.79; Si(l) 2.34 2.31 2.25; Si(l) -1.20 1.28 0.59; Si(l) -4.06 1.28 1.78"}, "notes": ["Ni(cyclo[CCHCHCHCH])(NO)* is bound differently on the clean face (Ni to 3 Ni and 1 Si; C to 1 Ni (×5); N to 1 Ni), so the two faces' values are of unlike states."], "doubts": ["Some of these results are doubtful; see the notes after them."], "notes_on_the_results": {"doubts": ["Ni(cyclo[CCHCHCHCH])(NO)* moves an atom of the slab or the layer by 0.96 Å, so it doesn't simply lie on the face as that was cut.", "In rev-vdW-DF2 1 of 3 starts of Ni(cyclo[CCHCHCHCH])(NO)* didn't stay as they were. The lowest of those became Ni(cyclo[CCHCHCHCH])* + NO*, 0.01 eV below the given state, which may be short-lived.", "Ni(cyclo[CCHCHCHCH])(NO)* on the clean face has a ring that lies on the slab, and holds its Ni by only one carbon, so it's well on the way to splitting."]}, "run_times": ["a search for a fragment's layers with the learned potential PET-MAD (97 atoms): 3,870 s on 16 vCPUs (AMD EPYC).", "anneals by molecular dynamics, and relaxations with a learned potential, and not DFT (88 atoms): 92 s on one shared H100.", "relaxations with a learned potential, and not DFT, 2 runs (88 to 100 atoms): 1 to 32 s each on one shared H100.", "rev-vdW-DF2 relaxation of a slab in our DFT code, 8 runs (88 to 100 atoms): 44 to 348 s each on 16 vCPUs (AMD EPYC, Intel Xeon).", "rev-vdW-DF2 single point on a slab in our DFT code, with a search for lower electronic states, 4 runs (88 to 100 atoms): 26 to 366 s each on 16 vCPUs (AMD EPYC).", "a search for a fragment's poses with the learned potential PET-MAD (100 atoms): 1,966 s on 16 vCPUs (Intel Xeon).", "r²SCAN+rVV10 single point on a slab in our DFT code, with a search for lower electronic states, 2 runs (88 to 100 atoms): 171 to 389 s each on 16 vCPUs (AMD EPYC, Intel Xeon).", "optB88-vdW single point on a slab in our DFT code, with a search for lower electronic states, 2 runs (88 to 100 atoms): 73 to 98 s each on 16 vCPUs (AMD EPYC, Intel Xeon).", "RPBE single point on a slab in our DFT code, with a search for lower electronic states, 2 runs (88 to 100 atoms): 43 to 87 s each on 16 vCPUs (AMD EPYC, Intel Xeon).", "rev-vdW-DF2 force constants of an adsorbate by finite differences in our DFT code, 2 runs (100 atoms): 932 to 1,949 s each on 16 vCPUs (AMD EPYC, Intel Xeon)."]}